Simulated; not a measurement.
{"formula": "Zr2Ti2Co2In5", "space_group": "P2/m", "property": "orbital make-up of the electronic states", "method": {"name": "r²SCAN, with Löwdin's projections of the states", "program": "our DFT code", "known_error": "In our tests on 61 crystals, our DFT code and VASP agreed within 0.05 eV on a centre and 1 point on a share nine times in ten, but another choice of orbitals often changes a share by 10 to 60% of itself, and typically moves a centre by 0.1 eV, or by 0.3 for an early metal's d and 0.7 for a metal's p."}, "notes": ["Our DFT code projects the states on free atoms' orbitals, made orthogonal by Löwdin's method, and our own script averages over energy, so counts and shares are approximate.", "A shell's centre is the mean energy of the middle 80% of its filled states, over all its element's atoms, and its marks are the means around their 10% and 90% points. Its count includes its share of the bonds, so a formally empty shell has one too.", "Energies are from the Fermi level, and states are counted down to −12 eV, or −17 for Zr 4d, Ti 3d, In 5s and In 5p. A shell may have gaps between its marks, so its centre is a mean and needn't be a level. Weight in a distant band can pull a mark far out, and the centre too.", "Densities of states are of both spins, and are converged to about 5%, except beside narrow peaks and in dips. Those at the Fermi level are averaged over about 0.1 eV, so beside a steep edge they take in its tail.", "The rest of the states lies in shells that aren't named, such as most elements' outer s, or in no orbital, as between the atoms. Most metals' empty p shells aren't projected on, so their neighbours' counts and shares take in part of that weight.", "These states are calculated without spin–orbit coupling, which would split In 5p.", "The remaining notes are on the crystal's structure and ground state.", "r²SCAN puts the magnetic metals Cr, Fe and Co too low in energy beside many of their compounds, so one that has been made can seem unstable, most of all where that element is among its competing phases.", "r²SCAN can give a metal moments that are too large, or that the real one lacks, and can choose the wrong order."], "structure": {"cell": {"a": 7.399, "b": 3.177, "c": 8.99, "beta": 95.58}, "sites": [["Zr", "2m", 0.2954, 0, 0.5649], ["Ti", "2m", 0.3122, 0, 0.1612], ["Co", "2n", 0.4211, 0.5, 0.361], ["In", "1b", 0, 0.5, 0], ["In", "2n", 0.042, 0.5, 0.3272], ["In", "2n", 0.3528, 0.5, 0.8682]], "relaxed_in": "r²SCAN", "starting_structure": "a calculated one, made by putting other elements into a structure from the Materials Project or the Crystallography Open Database and relaxing it with the learned potential PET-OMat"}, "values": {"filled_shells": {"Zr 4d": {"electrons_per_atom": 3.2, "centre_eV": -2.29, "lower_mark_eV": -4.8, "upper_mark_eV": -0.5}, "Ti 3d": {"electrons_per_atom": 2.9, "centre_eV": -1.68, "lower_mark_eV": -4.1, "upper_mark_eV": -0.3}, "Co 3d": {"electrons_per_atom": 7.8, "centre_eV": -2.32, "lower_mark_eV": -3.5, "upper_mark_eV": -1.1}, "In 5s": {"electrons_per_atom": 1.1, "centre_eV": -6.0, "lower_mark_eV": -8.7, "upper_mark_eV": -2.3}, "In 5p": {"electrons_per_atom": 2.3, "centre_eV": -3.07, "lower_mark_eV": -7.1, "upper_mark_eV": -0.7}}, "states_at_the_fermi_level_per_eV_per_atom": 0.35, "mean_states_per_eV_per_atom_in_ranges_from_the_fermi_level": {"−1.5 to 0 eV": 0.7, "−0.3 to 0 eV": 0.47, "0 to 0.3 eV": 0.39, "0 to 1.5 eV": 0.82}, "shares_at_the_fermi_level_percent": {"Ti 3d": 34, "Zr 4d": 23, "In 5p": 20, "Co 3d": 15, "In 5s": 2, "the rest": 5}, "states_at_the_fermi_level_per_eV_per_atom_of_its_element": {"Zr 4d": 0.45, "Ti 3d": 0.67, "Co 3d": 0.28, "In 5s": 0.017, "In 5p": 0.16}}, "ground_state": {"method": "r²SCAN", "program": "our DFT code", "energy_above_hull_meV_per_atom": 41, "magnetic_order": "antiferromagnetic"}, "notes_on_the_results": {"notes": ["Within 1.5 eV of the Fermi level the density of states, per eV and atom and averaged over about 0.1 eV, is highest (1.40) at the upper end of that range. Within 1.5 eV of the Fermi level it is lowest (0.35) at +0.05 eV."]}, "run_times": {"this_property": ["Our DFT code, r²SCAN single point with density of states (22 atoms, 132 k-points, 840-point k-mesh for the density of states, spin-polarised): 8.1 min on 16 vCPUs (AMD EPYC)."]}}